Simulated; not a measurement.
{"formula": "VRhAs", "space_group": "P-62m", "property": "electric field gradients and quadrupole couplings", "method": {"name": "r²SCAN", "program": "dft", "known_error": "In our tests on 74 crystals, none a known magnet or with a U, 83 quadrupole couplings lay typically 10% from the measured ones, but small ones can be far off, and in four salts with nearly degenerate d orbitals Fe's Mössbauer splittings were mostly 1.6 to 3 times too large."}, "notes": ["The gradients are for atoms at rest. Vzz is the tensor's principal value of largest size. A coupling is the size of eQVzz/h, for the isotope's tabulated quadrupole moment Q (Stone, IAEA, INDC(NDS)-0833, 2021). A site's number counts its element's sites in the structure's order.", "The remaining notes are on the crystal's structure and ground state.", "r²SCAN can give a metal moments that are too large, or that the real one lacks, and can choose the wrong order.", "r²SCAN's large moments on V made several metals' volumes over 5% too large in our tests."], "caution": "Some of these results are doubtful; see the notes after them.", "structure": {"cell": {"a": 6.342, "c": 3.802}, "sites": [["V", "3f", 0.412, 0, 0], ["Rh", "3g", 0.7443, 0, 0.5], ["As", "1a", 0, 0, 0], ["As", "2d", "1/3", "2/3", 0.5]], "relaxed_in": "r²SCAN", "starting_structure": "a calculated one from the Open Quantum Materials Database"}, "values": {"sites": {"V": {"Vzz_1e21_V_per_m2": 3.59, "asymmetry": 0.91, "isotope": "51V", "quadrupole_coupling_size_MHz": 4.51, "highest_NQR_line_MHz": 0.88}, "Rh": {"Vzz_1e21_V_per_m2": -3.57, "asymmetry": 0.45}, "As1": {"Vzz_1e21_V_per_m2": -4.95, "asymmetry": 0.02, "Vzz_axis": "along c", "isotope": "75As", "quadrupole_coupling_size_MHz": 37.2, "highest_NQR_line_MHz": 18.6}, "As2": {"Vzz_1e21_V_per_m2": 1.24, "asymmetry": 0.09, "Vzz_axis": "along c", "isotope": "75As", "quadrupole_coupling_size_MHz": 9.34, "highest_NQR_line_MHz": 4.67}}}, "ground_state": {"method": "r²SCAN", "program": "dft", "energy_above_hull_meV_per_atom": 32, "magnetic_order": "antiferromagnetic"}, "notes_on_the_results": {"notes": ["By Löwdin's projections, As1's p orbital along the axis of Vzz holds 1.26 electrons, and the two across it 1.22 each on average; As2's p orbital along the axis of Vzz holds 1.31 electrons, and the two across it 1.25 each on average. These counts move charge from anions to cations, so they compare only between sites with like neighbours, and to about 0.03 electron. In our tests an imbalance of under 0.2 electron followed the gradient poorly.", "At V and Rh, a coarser mesh of k-points may change the gradient by up to a quarter, or by 0.04 × 10²¹ V/m² where it is small.", "The gradients are those of the magnetic state, whose order, uneven filling of the orbitals or slight distortion can give a site a gradient or an asymmetry that the structure's symmetry forbids. Where it makes a site's atoms differ, the largest is given. Vzz runs from +3.16 to +3.59 at V and from −3.57 to +2.85 at Rh. An NQR line leaves out the hyperfine field of that order, which would split it.", "Where the asymmetry is near 1, Vzz's sign and axis say little.", "The remaining notes are on the crystal's structure and ground state.", "The crystal lies 32 meV per atom above another structure of this formula, one from the Materials Project in space group Pnma.", "A non-collinear magnetic order, of which none was calculated, is likely to be lower.", "In its magnetic order, a distortion strains the crystal by up to 0.2% and shifts atoms by up to 0.03 Å, which is averaged out in the structure that is given.", "The ground state's bands, in r²SCAN, touch or overlap only slightly, and that functional can close a real gap."]}, "run_times": {"this_property": ["r²SCAN single point with electric field gradients, 2 runs (18 atoms, spin-polarised): 94 s (384 k-points) and 1.7 min (720 k-points) on 16 vCPUs.", "r²SCAN single point (18 atoms, 384 k-points, spin-polarised): 60 s on 16 vCPUs (AMD EPYC).", "Together these used 69 vCPU-minutes."]}}